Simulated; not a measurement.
{"formula": "ZrTeS", "space_group": "P6_3mc", "property": "relaxed structure and formation energy", "method": {"name": "r²SCAN+rVV10", "program": "dft", "known_error": "On layered crystals in our tests, it missed measured formation enthalpies by 0.08 eV per atom and volumes by 1.9% on average. Its competing phases and elements may have used any of our builds. Put on one zero, their energies agreed within 0.13 meV per atom in nine of ten, but about one magnetic run in fifty ended in another state."}, "notes": ["The hull is built from a list of measured and predicted phases of these elements, in the same method. Most of those were relaxed by a learned potential and then loosely by DFT, which in a few left the potential's cell as it was.", "In our tests the cohesive energies of 22 transition metals missed by 0.4 eV per atom on average, and a compound carries its elements' errors in proportion.", "The formation energy is relative to ω-Zr (lower in r²SCAN+rVV10 than its usual form), trigonal Te and orthorhombic S₈."], "caution": "Some of these results are doubtful; see the notes after them.", "structure": {"cell": {"a": 3.833, "c": 12.849}, "sites": [["Zr", "2b", "1/3", "2/3", 0], ["Te", "2a", 0, 0, 0.1478], ["S", "2b", "1/3", "2/3", 0.4]], "relaxed_in": "r²SCAN+rVV10", "before_relaxation": {"source": "a calculated one from the Open Quantum Materials Database", "space_group": "Cmc2_1", "cell": {"a": 3.826, "b": 6.625, "c": 13.683}, "sites": [["Zr", "4a", 0, 0.2211, 0], ["Te", "4a", 0, 0.4456, 0.3585], ["S", "4a", 0, 0.1123, 0.5955]]}}, "values": {"formation_energy_eV_per_atom": -1.416, "energy_above_hull_meV_per_atom": 10, "cohesive_energy_eV_per_atom": 5.27, "band_gap_eV": 0.0, "states_at_fermi_level_per_eV_per_atom": 0.04, "unenhanced_sommerfeld_coefficient_mJ_per_K2_per_mol_of_atoms": 0.1, "density_g_per_cm3": 5.1, "volume_Å3_per_atom": 27.24, "magnetic_order": "none", "formation_energy_with_spin_orbit_eV_per_atom": -1.414, "band_gap_with_spin_orbit_eV": 0.0, "states_at_fermi_level_with_spin_orbit_per_eV_per_atom": null, "dimensions_of_bonding": 2, "is_polar": true, "nearest_neighbours_Å": {"Zr–S": 2.56, "Zr–Te": 2.92}, "neighbours": {"Zr": "3 S at 2.56 Å and 3 Te at 2.92 Å [ZrS₃Te₃ octahedron, angles 82 to 97°]", "Te": "3 Zr at 2.92 Å", "S": "3 Zr at 2.56 Å"}, "shortest_distances_of_other_pairs_Å": {"Zr–Zr": 3.83}, "lowest_mixture_of_other_formulas": [{"formula": "ZrS2", "space_group": "P-3m1", "share_of_atoms": 0.5, "formation_energy_eV_per_atom": -1.796, "structure_is_from": "the Materials Project"}, {"formula": "ZrTe2", "space_group": "P-3m1", "share_of_atoms": 0.5, "formation_energy_eV_per_atom": -1.057, "structure_is_from": "the Materials Project"}], "energy_above_that_mixture_meV_per_atom": 10}, "notes_on_the_results": {"notes": ["DFT reaches this structure both by itself and after a learned potential has taken the relaxation's first steps. No distortion of lower symmetry was looked for, except any that an order of spins or orbitals brings, so the crystal may be unstable against one.", "The values with spin–orbit coupling rest on a further run, with no atom moved. All the others leave it out. The states vary steeply with energy near the Fermi level, so their average can be far from the density at that level itself.", "The states at the Fermi level are averaged over about 0.1 eV. Its bands overlap so little that this average may be what gives it most of them, so they and the Sommerfeld coefficient are only rough.", "The crystal's relaxation began in space group Cmc2_1 with 6 atoms in the primitive cell, and ended within 0.03 Å of the higher symmetry of space group P6_3mc.", "Through its 3 Te and 3 S, Zr shares edges with 6 Zr.", "The strongest bonds, judged by their lengths, form layers, and the shortest contact between those is Te–S at 3.92 Å.", "Another structure of this formula, one built by analogy with a form of TiTeS, in space group P3m1, lies 3 meV per atom below the crystal, which counts as a tie, and has nearly the same volume.", "No lower state came from starting with parallel spins.", "Any gap is under 0.05 eV, as the valence and conduction bands touch or nearly do.", "With spin–orbit coupling it has no gap, as the valence and conduction bands overlap by at least 0.17 eV.", "Its bands, in r²SCAN+rVV10, touch or overlap only slightly, and that functional can close a real gap."]}, "run_times": {"relaxation_and_ground_state": ["The learned potential PET-MAD, first guess at the structure, which DFT may not use (6 atoms): 12 s on 4 vCPUs (AMD EPYC).", "r²SCAN+rVV10 single point, 5 runs (6 atoms): from 11 s (243 k-points, light settings) to 17 s (243 k-points, spin-polarised, light settings) on 4 vCPUs (AMD EPYC), summing to 65 s.", "r²SCAN+rVV10 relaxation, 3 runs (6 atoms): from 12 s (300 k-points, 4 steps) to 19 s (540 k-points, 5 steps) on 16 vCPUs (AMD EPYC), summing to 47 s.", "r²SCAN+rVV10 relaxation, 2 runs (6 atoms, 96 k-points): 12 s (4 steps) and 17 s (6 steps) on 4 vCPUs (AMD EPYC).", "r²SCAN+rVV10 single point with band energies, 2 runs (6 atoms, 300 k-points): 10 s (bands at 278 k-points) and 20 s (bands at 765 k-points) on 16 vCPUs (AMD EPYC).", "r²SCAN+rVV10 single point with band energies (6 atoms, 300 k-points, bands at 13 k-points): 16 s on 4 vCPUs (AMD EPYC).", "r²SCAN+rVV10 single point with density of states (6 atoms, 128 k-points, 1,024-point k-mesh for the density of states): 10 s on 16 vCPUs (AMD EPYC).", "r²SCAN+rVV10+SOC single point with density of states (6 atoms, 128 k-points, 1,024-point k-mesh for the density of states): 26 s on 16 vCPUs (AMD EPYC).", "r²SCAN+rVV10+SOC single point with band energies (6 atoms, 128 k-points, bands at 10 k-points): 9 s on 16 vCPUs (AMD EPYC).", "Together these used 41 vCPU-minutes."]}}